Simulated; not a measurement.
{"formula": "Bi2O3", "space_group": "P2_1/c", "property": "relaxed structure and ground state", "method": {"name": "LDA", "program": "dft", "in_general": "The crystal is relaxed with density functional theory in a plane-wave PAW code, using LDA, the local density approximation, with spin. DFT starts from a learned potential's guess (PET-MAD or PET-OMat) where that lies near the starting structure, and from the starting structure too where the guess goes far. A few collinear magnetic orders are tried wherever a moment survives, and the relaxation keeps the starting symmetry unless such an order lowers it. All this is at 0 K, for perfectly ordered crystals, without zero-point energy, spin–orbit coupling, a Hubbard U or long-range dispersion forces.", "caveats": ["Spin–orbit coupling, which is left out, may narrow this gap. In our tests on 266 insulators with bismuth, pooled over methods from PBE and r²SCAN to hybrids and G₀W₀, it took 0.45 eV off the gap in the median, and up to 1.7.", "Its PAW files were made for PBE, and in tests two programs' LDA formation energies typically differed by 0.01 eV per atom, and by 0.02 in oxides."]}, "structure": {"cell": {"a": 5.81, "b": 7.962, "c": 7.329, "beta": 112.3}, "sites": [["Bi", "4e", 0.0201, 0.1896, 0.3677], ["Bi", "4e", 0.4588, 0.5459, 0.7243], ["O", "4e", 0.2285, 0.5331, 0.9862], ["O", "4e", 0.2648, 0.5506, 0.3767], ["O", "4e", 0.2767, 0.2045, 0.2071]], "relaxed_in": "LDA", "starting_structure": "a measured one from the Crystallography Open Database", "before_relaxation": {"space_group": "P2_1/c", "cell": {"a": 5.844, "b": 8.157, "c": 7.503, "beta": 112.97}, "sites": [["Bi", "4e", 0.0227, 0.1837, 0.3615], ["Bi", "4e", 0.4599, 0.5426, 0.7238], ["O", "4e", 0.232, 0.5283, 0.9894], ["O", "4e", 0.2649, 0.5477, 0.3728], ["O", "4e", 0.2771, 0.1957, 0.2074]]}}, "values": {"volume_Å3_per_atom": 15.68, "density_g_per_cm3": 9.87, "formation_energy_eV_per_atom": -1.458, "band_gap_eV": 2.15, "least_direct_gap_eV": 2.38, "magnetic_order": "none"}, "measured": ["Measured at an unlisted temperature: a = 5.844 Å, b = 8.157 Å, c = 7.503 Å and β = 112.97° (Ivanov et al., Powder Diffraction 16, 227, 2001; COD 1526458). The relaxed volume is 4.8% smaller. In the measured cell, the relaxed fractional coordinates put every atom within 0.08 Å of its measured place."], "notes_on_the_results": {"notes": ["Relaxed Bi₂O₃: space group P2_1/c, 20 atoms in the primitive cell, 15.68 Å³ per atom, 9.87 g/cm³", "Neighbours: Bi1 has 5 O at 2.14 to 2.51 Å and 1 Bi at 3.35 Å. Bi2 has 6 O at 2.15 to 2.73 Å and 1 Bi at 3.35 Å. O1 has 4 Bi at 2.14 to 2.73 Å. O2 has 3 Bi (1 at 2.15, 1 at 2.22 and 1 at 2.36 Å). O3 has 4 Bi at 2.23 to 2.51 Å.", "Formation energy: −1.458 eV per atom, from rhombohedral Bi (space group R-3m) and O₂ molecules.", "Magnetism: no moments survive from a start with parallel spins.", "Band gap (LDA): 2.15 eV, indirect, from a point near k = (0.14, 0, −0.5) to Γ. The least direct gap is 2.38 eV, at a point near k = (0.27, 0, 0.28). Spin–orbit coupling, which is left out, may narrow this gap. In our tests on 266 insulators with bismuth, pooled over methods from PBE and r²SCAN to hybrids and G₀W₀, it took 0.45 eV off the gap in the median, and up to 1.7. Here k is in the reciprocal axes of the conventional cell."]}, "run_times": {"this_calculation": ["LDA single point, 2 runs (20 atoms): 10 s (120 k-points) and 48 s (36 k-points, spin-polarised) on 4 vCPUs.", "LDA relaxation (20 atoms, 36 k-points, 8 steps): 13 s on 16 vCPUs (AMD EPYC).", "LDA single point with band energies (20 atoms, 36 k-points, bands at 89 k-points): 7 s on 16 vCPUs (AMD EPYC).", "LDA single point with band energies, 2 runs (20 atoms, 36 k-points): 9 s (bands at 10 k-points) and 15 s (bands at 36 k-points) on 4 vCPUs (AMD EPYC).", "Together these used 11 vCPU-minutes."]}}